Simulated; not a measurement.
{"formula": "Rb2RhCl6", "space_group": "Fm-3m", "property": "optical response and colour of a metal", "method": {"name": "r²SCAN+rVV10", "program": "dft", "known_error": "In our tests on 21 metals, its reflectance near 633 nm missed the measured one by 4 percentage points in the median, but by 19 to 28 in copper, TiN and AuAl₂, and in an earlier test by 38 in VN."}, "notes": ["The spectrum is that of independent particles, without local fields or spin–orbit coupling. The free electrons' damping isn't calculated, but taken as 0.1 eV. The transitions between bands are smeared by 0.1 eV, and their lifetimes, which would smooth peaks and dips, are left out.", "A reflectance is a flat surface's at normal incidence, and the colour is that of its mirror reflection in daylight. They and ε are means over polarisations. The film is free-standing and has that mean ε, and the sunlight is AM1.5G. The sphere is far smaller than the wavelength, and a value for a range is a mean over photon energy.", "These are the figures of the magnetic order that is given, and can change much with that order. The plasma energy and colour can be far off if the moments are false.", "The lowest plasmon is taken as the first energy at which ε₁ rises through zero with an ε₂ under 2, or under 5 if that zero is sharp. The strongest peak of energy loss can lie far higher.", "The remaining notes are on the crystal's structure and ground state.", "Without a U, r²SCAN+rVV10 can turn an insulating oxide or halide with moments into a metal.", "r²SCAN+rVV10 can give a metal moments that are too large, or that the real one lacks, and can choose the wrong order."], "caution": "The crystal's structure or ground state is in some doubt; see the notes after the results.", "values": {"unscreened_plasma_energy_of_free_electrons_eV": 1.26, "lowest_plasmon_eV": 0.64, "interband_onset_eV": null, "width_of_clear_window_above_plasmon_eV": 2.22, "reflectance_percent": {"450 nm": 17, "550 nm": 13, "633 nm": 10, "650 nm": 10}, "permittivity_at_633_nm": {"ε1": 3.7, "ε2": 0.08}, "interband_ε2": {"0.5 eV": 0.05, "0.75 eV": 0.12, "1 eV": 0.35, "1.25 eV": 0.57, "1.5 eV": 0.58, "2 eV": 0.03, "3 eV": 1.7, "5 eV": 4.7}, "colour_CIELAB": {"L*": 43, "a*": -2, "b*": -9, "C*": 9}, "sunlight_absorbed_by_an_opaque_piece_percent": 87, "daylight_through_a_10_nm_film_percent": 95, "absorption_of_a_small_sphere_in_water_um2_per_um3": {"400 to 700 nm": 2.0, "700 to 1350 nm": 1.9}, "mean_interband_ε2_from_800_to_2500_nm": 0.35}, "structure": {"cell": {"a": 9.745}, "sites": [["Rb", "8c", 0.25, 0.25, 0.25], ["Rh", "4a", 0, 0, 0], ["Cl", "24e", 0.2385, 0, 0]], "relaxed_in": "r²SCAN+rVV10", "starting_structure": "a calculated one, made by putting other elements into a structure from the Materials Project or the Crystallography Open Database and relaxing it with the learned potential PET-OMat"}, "ground_state": {"method": "r²SCAN+rVV10", "program": "dft", "energy_above_hull_meV_per_atom": 0, "magnetic_order": "ferromagnetic"}, "notes_on_the_results": {"notes": ["With the transitions between bands, the lowest plasmon lies at 0.64 eV, where the mean ε₁ rises through zero and ε₂, with the free electrons' part, is 0.64.", "Up to 8 eV, the mean ε₂ of the transitions between bands has local peaks of 0.63 at 1.6 eV, 4.9 at 3.5 eV and 4.7 at 5.0 eV. It is already over 1 at 0.3 eV, the lowest energy that is looked at, so no onset is given. But it falls under 1 higher up. Counting only energies below 5 eV, it stays there longest from 0.31 eV, and that stretch ends at 2.85 eV. It stays under 1 from the plasmon up to 2.85 eV, which is a clear window of 2.22 eV.", "Between 0.5 and 5 eV, a small sphere of it in water absorbs with its most prominent peak at 3.84 eV, where its cross-section for each volume is 40 μm² per μm³ and ε is 1.3 + 3.4i. The sphere's plasmon needs ε₁ near −3.5 and a small ε₂.", "The remaining notes are on the crystal's structure and ground state.", "The Rh ions lie on a symmetry axis and, by a rough count from the net moment, may have their d level partly filled. Uniform strains that split it led to no clearly lower state, but no run started from a Jahn–Teller distortion that alternates from ion to ion. So r²SCAN+rVV10 could have missed a gap that needs such a distortion, or an order of the orbitals or charges.", "The ground state leaves out spin–orbit coupling, which is strong on Rh, and can change or remove the moments, and with them the order and any gap."]}, "run_times": {"this_property": ["r²SCAN+rVV10 single point with independent-particle optics (9 atoms, 8×8×8 k-mesh, 108 bands, k·p interpolation between the k-points, spin-polarised): 20 s on 16 vCPUs (Intel Xeon)."]}}